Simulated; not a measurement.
{"formula": "Sc7SbS5", "space_group": "Cmcm", "property": "orbital make-up of the electronic states", "method": {"name": "r²SCAN, with Löwdin's projections of the states", "program": "our DFT code", "known_error": "In our tests on 61 crystals, our DFT code and VASP agreed within 0.05 eV on a centre and 1 point on a share nine times in ten, but another choice of orbitals often changes a share by 10 to 60% of itself, and typically moves a centre by 0.1 eV, or by 0.3 for an early metal's d and 0.7 for a metal's p."}, "notes": ["Our DFT code projects the states on free atoms' orbitals, made orthogonal by Löwdin's method, and our own script averages over energy, so counts and shares are approximate.", "A shell's centre is the mean energy of the middle 80% of its filled states, over all its element's atoms, and its marks are the means around their 10% and 90% points. Its count includes its share of the bonds, so a formally empty shell has one too.", "Energies are from the Fermi level, and states are counted down to −17 eV. A shell may have gaps between its marks, so its centre is a mean and needn't be a level. Weight in a distant band can pull a mark far out, and the centre too.", "Densities of states are of both spins, and are converged to about 5%, except beside narrow peaks and in dips. Those at the Fermi level are averaged over about 0.1 eV, so beside a steep edge they take in its tail.", "The rest of the states lies in shells that aren't named, such as most elements' outer s, or in no orbital, as between the atoms. Most metals' empty p shells aren't projected on, so their neighbours' counts and shares take in part of that weight.", "The d shell of Sc is wide enough to take in part of the neighbours' states, so its weight in the filled states and at the Fermi level can be too high.", "These states are calculated without spin–orbit coupling, which would split Sb 5p."], "values": {"filled_shells": {"Sc 3d": {"electrons_per_atom": 2.0, "centre_eV": -2.85, "lower_mark_eV": null, "upper_mark_eV": -0.2}, "Sb 5s": {"electrons_per_atom": 1.5, "centre_eV": -10.14, "lower_mark_eV": -10.6, "upper_mark_eV": -8.6}, "Sb 5p": {"electrons_per_atom": 4.0, "centre_eV": -3.32, "lower_mark_eV": -4.9, "upper_mark_eV": -2.0}, "S 3p": {"electrons_per_atom": 4.8, "centre_eV": -5.52, "lower_mark_eV": -6.8, "upper_mark_eV": -4.3}}, "states_at_the_fermi_level_per_eV_per_atom": 0.64, "mean_states_per_eV_per_atom_in_ranges_from_the_fermi_level": {"−1.5 to 0 eV": 0.42, "−0.3 to 0 eV": 0.63, "0 to 0.3 eV": 0.53, "0 to 1.5 eV": 0.78}, "shares_at_the_fermi_level_percent": {"Sc 3d": 86, "S 3p": 4, "Sb 5p": 1, "the rest": 9}, "states_at_the_fermi_level_per_eV_per_atom_of_its_element": {"Sc 3d": 1.03, "Sb 5s": 0.009, "Sb 5p": 0.071, "S 3p": 0.06}}, "structure": {"cell": {"a": 3.745, "b": 12.142, "c": 21.814}, "sites": [["Sc", "4c", 0, 0.4832, 0.25], ["Sc", "8f", 0, 0.0955, 0.6143], ["Sc", "8f", 0, 0.1755, 0.1735], ["Sc", "8f", 0, 0.3602, 0.5364], ["Sb", "4c", 0, 0.803, 0.25], ["S", "4a", 0, 0, 0], ["S", "8f", 0, 0.2747, 0.0716], ["S", "8f", 0, 0.4555, 0.6403]], "relaxed_in": "r²SCAN", "starting_structure": "a calculated one from the Alexandria database"}, "ground_state": {"method": "r²SCAN", "program": "our DFT code", "energy_above_hull_meV_per_atom": 17, "magnetic_order": "none"}, "notes_on_the_results": {"notes": ["Part of Sc 3d lies far down, among the s bands, which pull its lower mark down to −8.7 eV, so that isn't given as a value.", "Within 1.5 eV of the Fermi level the density of states, per eV and atom and averaged over about 0.1 eV, is highest (1.37) at the upper end of that range. Within 1.5 eV of the Fermi level it is lowest (0.16) at the lower end of that range."]}, "run_times": {"this_property": ["Our DFT code, r²SCAN single point with density of states (26 atoms, 300 k-points, 972-point k-mesh for the density of states): 2.2 min on 16 vCPUs (AMD EPYC)."]}}